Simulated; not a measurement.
{"formula": "TiWO4", "space_group": "P2/m", "property": "lattice thermal conductivity", "of": {"temperature_K": 300}, "method": {"name": "the phonons' Boltzmann equation with three-phonon, four-phonon and isotope scattering but none by spins, and wave-like tunnelling between branches, on forces from r²SCAN+U", "program": "The DFT code, phono3py 4.13 and FourPhonon 1.3, with our own scripts for the force constants", "known_error": "Our test against measurement left out runs that failed such a check."}, "notes": ["The crystal is taken as perfectly ordered, and any mixing of its elements on one kind of site, as in a solid solution, would usually lower the conductivity, and greatly if their masses differ widely.", "An element's sites are numbered in the order in which the structure lists them.", "Wavevectors q are in the reciprocal axes of the conventional cell.", "The values leave out spin–orbit coupling.", "The remaining notes are on the crystal's structure and ground state.", "The gap in r²SCAN+U may be too narrow, but a U on Mo or W can also open a gap in a crystal that is really a metal.", "The magnetic orders were compared without spin–orbit coupling, which is strong on W, and can change which is lowest.", "r²SCAN+U can choose the wrong magnetic order, or give one to a crystal that really has none."], "caution": "Some of these results are doubtful; see the notes after them.", "structure": {"cell": {"a": 4.703, "b": 2.992, "c": 14.124, "beta": 90.36}, "sites": [["Ti", "1a", 0, 0, 0], ["Ti", "2n", 0.4983, 0.5, 0.1593], ["W", "1h", 0.5, 0.5, 0.5], ["W", "2m", -0.0026, 0, 0.3257], ["O", "2m", 0.2824, 0, 0.4298], ["O", "2m", 0.304, 0, 0.7746], ["O", "2m", 0.315, 0, 0.0956], ["O", "2n", 0.1849, 0.5, 0.9354], ["O", "2n", 0.2157, 0.5, 0.6033], ["O", "2n", 0.212, 0.5, 0.2569]], "relaxed_in": "r²SCAN+U (U = 1.4 eV on Ti and 3 eV on W)", "starting_structure": "a calculated one from the Materials Project"}, "values": {"conductivity_W_per_m_K": null}, "ground_state": {"method": "r²SCAN+U", "program": "dft", "energy_above_hull_meV_per_atom": 13, "magnetic_order": "antiferromagnetic"}, "notes_on_the_results": {"notes": ["Those differ slightly, which adds to the error of any difference between the runs, and can by itself fail a check.", "The conductivity isn't settled, since the fitted force constants miss the cubic forces by 26.0%, where the limit is 25%. That is a failure of the fit, which in a magnet or a metal can come of the electrons changing their state as the atoms move.", "The solution itself came to 5.06 W/(m K), as a mean over directions. That and the figures below may be far off, and count as no values. The force constants were fitted to the forces in 40 randomly displaced supercells, with Born charges found by perturbation theory with PBEsol+U, on the crystal as relaxed in that, with a U of 6.2 eV on W.", "By direction, the solution came to 5.05 W/(m K) along a, 6.50 along b and 3.63 along c.", "The forces are those of the antiferromagnetic state that was calculated, at 0 K. Its spins or orbitals then have less symmetry than the crystal, so the fit averages the force constants over their domains, and misses the harmonic forces by 2.2%. Heat that the spins carry is left out, and so is their scattering of phonons. That scattering would lower the lattice's part, above all where the spins are disordered. In our test at 300 K, MnF₂, MnO and MnTe, and NiO and Fe₂O₃ with a U, came out at 0.7 to 1.4 times their measured conductivities, but Cr₂O₃ at 3.4 times.", "The heat capacity is 2.84 MJ/(m³ K). In displacements as large as classical thermal motion's, the cubic forces are 15% of the harmonic ones. The strongest bonds set that figure, which says little of a loosely held atom. Over all the modes, most of which carry little heat, the phonons' widths are on average 3.8% of their frequencies. Four-phonon collisions make 8% of the scattering of those that carry the heat.", "Half of the heat is carried by phonons below 77 cm⁻¹, and nine tenths below 288, in a spectrum that reaches 795. Half is carried by free paths of over 14 nm, in modes that hold 1.2% of the heat capacity. Half is carried by phonons that are faster than 3.0 km/s, and half by those that live longer than 5.3 ps. These medians follow whichever modes still carry the heat, so more scattering can raise them.", "By frequency, in steps of 50 cm⁻¹ from zero, the shares of the heat are 32, 28, 10, 11, 6, 5, 3 and 2%, with 5% above 400. By branch, counted from the lowest at each wavevector, the first 6 carry 25, 16, 14, 4, 2 and 3%, and the other 48 together 36%.", "These are the 8 modes with the largest shares of the heat on this mesh of 405 wavevectors, each with its number of equivalent wavevectors, its frequency, speed and lifetime, and their joint share: branch 1 at q = (1/9, 0, 0), ×2, 30 cm⁻¹, 3.6 km/s, 92 ps, 5.3%; branch 2 at q = (0, 1/15, 0), ×2, 28 cm⁻¹, 3.7 km/s, 74 ps, 4.1%; branch 1 at q = (0, 0, 1/3), ×2, 27 cm⁻¹, 3.0 km/s, 83 ps, 3.7%; branch 1 at q = (0, 1/15, 0), ×2, 26 cm⁻¹, 3.4 km/s, 67 ps, 3.2%; branch 3 at q = (0, 0, 1/3), ×2, 51 cm⁻¹, 5.8 km/s, 16 ps, 2.6%; branch 3 at q = (1/9, 0, 0), ×2, 48 cm⁻¹, 5.6 km/s, 13 ps, 1.9%; branch 1 at q = (1/9, 1/15, −1/3), ×4, 37 cm⁻¹, 3.0 km/s, 29 ps, 1.8%; branch 1 at q = (1/9, 1/15, 1/3), ×4, 38 cm⁻¹, 2.9 km/s, 26 ps, 1.5%. The modes nearest Γ also stand for the longer waves that the mesh misses, so their shares, and those of the lowest frequencies, depend on the mesh.", "It would be 8% higher without four-phonon scattering, the same with one isotope of each element, and the same by relaxation times, which treat every collision as resisting the flow. Tunnelling between modes gives 15% of it, or 0.76 W/(m K), which is left out of the shares of the heat above. Our own correction for the longest sound waves, which phono3py's mesh samples poorly, gives 12% of the conductivity. In grains of 100 nm, whose walls scatter every phonon, it is 3.87 W/(m K), or 76% as much. That includes 0.77 W/(m K) of tunnelling, which was calculated again with the walls' scattering added to the modes' widths. Of the heat in those grains, tunnelling aside, half is carried below 116 cm⁻¹ and nine tenths below 330, and the lowest three branches carry 40%. With tunnelling, the conductivity within such a grain is 3.65 W/(m K) along a, 5.34 along b and 2.63 along c. Tunnelling isn't calculated again for the mean values without four-phonon scattering and with one isotope of each element, but is held at 0.76 W/(m K).", "By the fitted force constants, the lowest optical mode at Γ is 74 cm⁻¹, moving the atoms mostly along b, with 73% of its kinetic energy on Ti (59% on Ti1 and 14% on Ti2) and 19% on W (14% on W1); and the lowest mode of the waves that double the cell, at q = (0, 0, 1/2), is 35 cm⁻¹, moving the atoms mostly along b, with 81% of its kinetic energy on W (48% on W2 and 33% on W1) and 15% on O. Under 40 cm⁻¹ the fit can be off by tens of cm⁻¹, and can hide a weak instability. A mode can be low because its atoms are heavy, so these shares needn't show which atom is held most loosely.", "A separate calculation of its harmonic spectrum, by frozen waves, found no imaginary mode at its own wavevectors.", "The remaining notes are on the crystal's structure and ground state.", "In its magnetic order, a distortion shifts atoms by up to 0.01 Å, which is averaged out in the structure that is given.", "A U works against bonds between atoms of Mo or W, and favours moments in their place. In this crystal, atoms of Mo or W have moments, and their polyhedra share edges or faces. Not all such neighbours really bond. But if these do, their moments, their couplings and the gap may be false, and a form with shorter bonds may be more stable. An oxide may also seem much more stable than it is: of 36 with such moments, the U lowered the energy above the hull in 28, and by over 100 meV per atom in 11."]}, "run_times": {"this_property": ["Drawing of randomly displaced supercells: 3 s on 4 vCPUs (Intel Xeon).", "r²SCAN+U single point, 43 runs (spin-polarised): from 75 s (144 atoms, 6 k-points) to 15 min (180 atoms, 12 k-points) on 16 vCPUs, summing to 3.0 h.", "r²SCAN+U single point, with its SCF unconverged (180 atoms, 6 k-points, spin-polarised): 2.4 h on 16 vCPUs (Intel Xeon).", "r²SCAN+U single point (180 atoms, 6 k-points, spin-polarised): 2.0 h on 32 vCPUs (Intel Xeon).", "PBEsol+U single point, 3 runs (36 atoms, spin-polarised): from 21 s (32 k-points) to 54 s (120 k-points) on 16 vCPUs (AMD EPYC), summing to 96 s.", "PBEsol+U search for the lowest filling of the orbitals (36 atoms, 9 k-points, spin-polarised, light settings): 3.5 min on 4 vCPUs (AMD EPYC).", "PBEsol+U relaxation (36 atoms, 32 k-points, spin-polarised, 9 steps): 48 s on 16 vCPUs (AMD EPYC).", "PBEsol+U single point with band energies, 2 runs (36 atoms, 120 k-points, spin-polarised): 59 s (bands at 14 k-points) and 1.9 min (bands at 134 k-points) on 16 vCPUs (AMD EPYC).", "PBEsol+U DFPT permittivity and Born charges with their ground state (36 atoms, 60 k-points, further k-points of its own for the field's response, spin-polarised): 5.8 min on 16 vCPUs (Intel Xeon).", "phono3py and FourPhonon, phonon Boltzmann transport with three-phonon scattering and randomly sampled four-phonon processes, after a fit of force constants to given forces (18 atoms, 405 three-phonon q-points): 7.5 min on 16 vCPUs (Intel Xeon).", "Together these used 155 vCPU-hours."]}}